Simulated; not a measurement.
{"formula": "Hf4CN3", "space_group": "Pm-3m", "property": "orbital make-up of the electronic states", "method": {"name": "r²SCAN, with Löwdin's projections of the states", "program": "our DFT code", "known_error": "In our tests on 61 crystals, our DFT code and VASP agreed within 0.05 eV on a centre and 1 point on a share nine times in ten, but another choice of orbitals often changes a share by 10 to 60% of itself, and typically moves a centre by 0.1 eV, or by 0.3 for an early metal's d and 0.7 for a metal's p."}, "notes": ["Our DFT code projects the states on free atoms' orbitals, made orthogonal by Löwdin's method, and our own script averages over energy, so counts and shares are approximate.", "A shell's centre is the mean energy of the middle 80% of its filled states, over all its element's atoms, and its marks are the means around their 10% and 90% points. Its count includes its share of the bonds, so a formally empty shell has one too.", "What a shell has below the lowest energy that is counted, as in the 2s bands of N, O and F, is left out, so its count can be short.", "Energies are from the Fermi level, and states are counted down to −12 eV. A shell may have gaps between its marks, so its centre is a mean and needn't be a level. Weight in a distant band can pull a mark far out, and the centre too.", "Densities of states are of both spins, and are converged to about 5%, except beside narrow peaks and in dips. Those at the Fermi level are averaged over about 0.1 eV, so beside a steep edge they take in its tail.", "The rest of the states lies in shells that aren't named, such as most elements' outer s, or in no orbital, as between the atoms. Most metals' empty p shells aren't projected on, so their neighbours' counts and shares take in part of that weight.", "These states are calculated without spin–orbit coupling, which would split Hf 5d."], "values": {"filled_shells": {"Hf 5d": {"electrons_per_atom": 2.4, "centre_eV": -4.65, "lower_mark_eV": -7.5, "upper_mark_eV": -0.8}, "C 2p": {"electrons_per_atom": 3.4, "centre_eV": -4.16, "lower_mark_eV": -6.1, "upper_mark_eV": -2.1}, "N 2p": {"electrons_per_atom": 4.1, "centre_eV": -5.75, "lower_mark_eV": -7.4, "upper_mark_eV": -3.9}}, "states_at_the_fermi_level_per_eV_per_atom": 0.26, "mean_states_per_eV_per_atom_in_ranges_from_the_fermi_level": {"−1.5 to 0 eV": 0.19, "−0.3 to 0 eV": 0.24, "0 to 0.3 eV": 0.27, "0 to 1.5 eV": 0.33}, "shares_at_the_fermi_level_percent": {"Hf 5d": 77, "N 2p": 13, "C 2p": 6, "the rest": 4}, "states_at_the_fermi_level_per_eV_per_atom_of_its_element": {"Hf 5d": 0.4, "C 2p": 0.12, "N 2p": 0.091}}, "structure": {"cell": {"a": 4.554}, "sites": [["Hf", "1a", 0, 0, 0], ["Hf", "3c", 0, 0.5, 0.5], ["C", "1b", 0.5, 0.5, 0.5], ["N", "3d", 0.5, 0, 0]], "relaxed_in": "r²SCAN", "starting_structure": "a calculated one from the Alexandria database"}, "ground_state": {"method": "r²SCAN", "program": "our DFT code", "energy_above_hull_meV_per_atom": 13, "magnetic_order": "none"}, "notes_on_the_results": {"notes": ["Within 1.5 eV of the Fermi level the density of states, per eV and atom and averaged over about 0.1 eV, is highest (0.39) at +1.30 eV. Within 1.5 eV of the Fermi level it is lowest (0.16) at −1.25 eV."]}, "run_times": {"this_property": ["Our DFT code, r²SCAN single point with density of states (8 atoms, 8×8×8 k-mesh, 15×15×15 k-mesh for the density of states): 12 s on 4 vCPUs (AMD EPYC)."]}}